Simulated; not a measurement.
{"formula": "RuPd3Al4", "space_group": "P4/mmm", "property": "electric field gradients and quadrupole couplings", "method": {"name": "r²SCAN", "program": "our DFT code", "known_error": "In our tests on 74 crystals, 83 quadrupole couplings of various elements lay typically 10% from the measured ones, and within 25% four times in five, though small ones can be far off."}, "notes": ["The gradients are for atoms at rest. Vzz is the tensor's principal value of largest size. A coupling is the size of eQVzz/h, for the isotope's tabulated quadrupole moment Q (Stone, IAEA, INDC(NDS)-0833, 2021). A site's number counts its element's sites in the structure's order."], "caution": "Some of these results are doubtful; see the notes after them.", "structure": {"cell": {"a": 3.024, "c": 12.196}, "sites": [["Ru", "1a", 0, 0, 0], ["Pd", "1b", 0, 0, 0.5], ["Pd", "2g", 0, 0, 0.2468], ["Al", "2h", 0.5, 0.5, 0.1144], ["Al", "2h", 0.5, 0.5, 0.3733]], "relaxed_in": "r²SCAN", "starting_structure": "a calculated one from the Alexandria database"}, "values": {"sites": {"Ru": {"Vzz_1e21_V_per_m2": 5.23, "asymmetry": 0.0, "isotope": "101Ru", "quadrupole_coupling_size_MHz": 58.2, "highest_NQR_line_MHz": 17.5}, "Pd1": {"Vzz_1e21_V_per_m2": 0.74, "asymmetry": 0.0, "isotope": "105Pd", "quadrupole_coupling_size_MHz": 11.8, "highest_NQR_line_MHz": 3.55}, "Pd2": {"Vzz_1e21_V_per_m2": -3.36, "asymmetry": 0.0, "isotope": "105Pd", "quadrupole_coupling_size_MHz": 53.6, "highest_NQR_line_MHz": 16.1}, "Al1": {"Vzz_1e21_V_per_m2": 0.65, "asymmetry": 0.0, "Vzz_axis": "along c (towards a neighbouring Al)", "isotope": "27Al", "quadrupole_coupling_size_MHz": 2.29, "highest_NQR_line_MHz": 0.688}, "Al2": {"Vzz_1e21_V_per_m2": -0.21, "asymmetry": 0.0, "Vzz_axis": "along c", "isotope": "27Al", "quadrupole_coupling_size_MHz": 0.735, "highest_NQR_line_MHz": 0.221}}}, "ground_state": {"method": "r²SCAN", "program": "our DFT code", "energy_above_hull_meV_per_atom": 30, "magnetic_order": "none"}, "notes_on_the_results": {"notes": ["By Löwdin's projections, Al1's p orbital along the axis of Vzz holds 0.71 electrons, and the two across it 0.73 each on average; Al2's p orbital along the axis of Vzz holds 0.77 electrons, and the two across it 0.75 each on average. These counts move charge from anions to cations, so they compare only between sites with like neighbours, and to about 0.03 electron. In our tests an imbalance of under 0.2 electron followed the gradient poorly.", "The gradient at Pd1 and Pd2 is what is left of large parts that cancel. In our repeats of gradients over 0.3 × 10²¹ V/m² that passed our other checks, our DFT code's and VASP's sizes differed by over a quarter at 3 of 36 sites of Pd and 12 of 55 of Pt.", "At Ru, Pd1 and Pd2, a coarser mesh of k-points may change the gradient by up to a quarter, or by 0.04 × 10²¹ V/m² where it is small."]}, "run_times": {"this_property": ["Our DFT code, r²SCAN single point with electric field gradients (8 atoms, 3,528 k-points): 9 s on 16 vCPUs (AMD EPYC).", "Our DFT code, r²SCAN single point with electric field gradients (8 atoms, 1,734 k-points): 20 s on 4 vCPUs (AMD EPYC).", "Our DFT code, r²SCAN single point (8 atoms, 768 k-points): 18 s on 4 vCPUs (AMD EPYC).", "Together these used 4.9 vCPU-minutes."]}}